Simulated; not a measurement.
{"formula": "Cu3VS4", "space_group": "P-43m", "property": "relaxed structure and ground state", "method": {"name": "RPBE", "program": "dft", "in_general": "The crystal is relaxed with density functional theory in a plane-wave PAW code, using RPBE, a GGA functional, with spin. DFT starts from a learned potential's guess (PET-MAD or PET-OMat) where that lies near the starting structure, and from the starting structure too where the guess goes far. A few collinear magnetic orders are tried wherever a moment survives, and the relaxation keeps the starting symmetry unless such an order lowers it. All this is at 0 K, for perfectly ordered crystals, without zero-point energy, spin–orbit coupling, a Hubbard U or long-range dispersion forces."}, "structure": {"cell": {"a": 5.527}, "sites": [["Cu", "3c", 0, 0.5, 0.5], ["V", "1b", 0.5, 0.5, 0.5], ["S", "4e", 0.2675, 0.2675, 0.2675]], "relaxed_in": "RPBE", "starting_structure": "a measured one from the Crystallography Open Database", "before_relaxation": {"space_group": "P-43m", "cell": {"a": 5.391}, "sites": [["Cu", "3c", 0, 0.5, 0.5], ["V", "1b", 0.5, 0.5, 0.5], ["S", "4e", 0.2628, 0.2628, 0.2628]]}}, "values": {"volume_Å3_per_atom": 21.1, "density_g_per_cm3": 3.64, "formation_energy_eV_per_atom": -0.586, "band_gap_eV": 1.0, "least_direct_gap_eV": 1.26, "magnetic_order": "none"}, "measured": ["Measured at an unlisted temperature: a = 5.391 Å (Trojer, American Mineralogist 51, 890, 1966; COD 9000142). The relaxed volume is 7.8% larger. In the measured cell, the relaxed fractional coordinates put every atom within 0.05 Å of its measured place."], "notes_on_the_results": {"notes": ["Relaxed Cu₃VS₄: space group P-43m, 8 atoms in the primitive cell, 21.10 Å³ per atom, 3.64 g/cm³", "Neighbours: Cu has 4 S at 2.34 Å and 2 V at 2.76 Å [CuS₄ tetrahedron, angles 102 to 113°]. V has 4 S at 2.23 Å and 6 Cu at 2.76 Å [VS₄ tetrahedron]. S has 1 V at 2.23 Å and 3 Cu at 2.34 Å. The shortest Cu–Cu distance is 3.91 Å.", "Formation energy: −0.586 eV per atom, from fcc Cu (space group Fm-3m), bcc V (space group Im-3m) and orthorhombic S₈ (space group Fddd).", "Magnetism: no moments survive from a start with parallel spins.", "Band gap (RPBE): 1.00 eV, indirect, from R to X. The least direct gap is 1.26 eV, at a point near k = (0.5, 0.5, 0.14). Here k is in the reciprocal axes of the conventional cell."]}, "run_times": {"this_calculation": ["RPBE single point, 2 runs (8 atoms): 3 s (256 k-points) and 4 s (54 k-points, spin-polarised) on 4 vCPUs (AMD EPYC).", "RPBE relaxation (8 atoms, 54 k-points, 7 steps): 10 s on 4 vCPUs (AMD EPYC).", "RPBE single point with band energies, 3 runs (8 atoms, 128 k-points): from 4 s (bands at 6 k-points) to 9 s (bands at 17 k-points) on 4 vCPUs, summing to 20 s.", "Together these used 2.5 vCPU-minutes."]}}